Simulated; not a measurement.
{"material": "P-3m1 PtSe₂(0001) on P4/mmm CuAu(101)", "family": "joints between two conductors", "design": {"substrate": "CuAu", "film": "PtSe2", "fit": 1}, "method": "One abrupt interface between two stoichiometric slabs in vacuum, at 0 K, with the film strained to the substrate. Indices are on the axes of each space group's standard setting. Each crystal was relaxed beforehand in r²SCAN+rVV10 in VASP. The learned potential PET-MAD ranked its faces and endings, and with D3 chose the arrangement, and but for magnetic metals and some other magnets set the film's thinning and inner displacements and each slab's far face, which DFT holds as they are. r²SCAN+rVV10 in our DFT code (PAW, 480 eV, dipole correction) relaxed up to 6 Å on each side of the interface, and the same atoms of each slab alone, for up to three pairs of endings. The values are those of the pair with the highest work of separation less the cost of its two cuts, which is the potential's less what the bare slabs gain in DFT.", "check_against_measurements": {"summary": "The works were compared with published values for 30 pairs. The 6 pairs of solid elements, whose values rest on estimated surface energies, were 0.27 J/m² off (root mean square), but the 24 of a metal on a carbide, nitride or boride, mostly measured as liquid drops and then raised by 28% (the median by which the solid metals' calculated surface energies exceed their liquids' measured surface tensions), were 1.3 J/m² too high on average, and their differences hardly beat predicting none (1.15 against 1.26 J/m²). The work functions of 41 faces, nearly all of elements, were 0.31 eV off, and 0.11 eV too low on average. Works between other compounds, and the distance, are unchecked. About a fifth of the library was added after this comparison: most of its magnets, ordered alloys and semimetals, every crystal of over 24 atoms, and those with Pr, Nd or a noble gas.", "properties": {"work of separation": {"bar": "missed, with an error in a change of 1.18 J/m², against a bar of 0.45 and 1.44 for predicting no change", "least_change_taken_as_resolved": "1.45 J/m²"}, "contact potential": {"bar": "missed, with an error in a change of 0.41 eV, against a bar of 0.30 and 0.82 for predicting no change", "least_change_taken_as_resolved": "0.45 eV"}}}, "warnings": ["Nothing tests how far the two crystals would react in time, or whether this interface could be grown. Other faces, endings or oxygen contents can give very different values."], "caution": "Some of these results are doubtful; see the notes after them.", "substrate": {"formula": "CuAu", "space_group": "P4/mmm", "face": "(101)", "cells_in_the_ending": 1, "outer_planes_before_relaxing": "CuAu, CuAu at 2.2 Å", "on_the_relaxed_bare_face": "each element's outermost atom lies at a depth of 0.0 Å for Au and 0.1 Å for Cu", "bare_work_function_eV": 5.03}, "film": {"formula": "PtSe2", "space_group": "P-3m1", "face": "(0001)", "cells_in_the_ending": 1, "outer_planes_before_relaxing": "Se, Pt at 1.3 Å, Se at 2.6 Å", "on_the_relaxed_bare_face": "each element's outermost atom lies at a depth of 0.0 Å for Se and 1.4 Å for Pt", "note": "The lattice lengths are the unstrained crystal's, and the bare levels the strained film's.", "bare_work_function_eV": 4.96}, "fit": "8 cells of PtSe₂(0001) on 7 of CuAu(101), with [14-50] along [2-1-2], in 91.0 Å² and 156 atoms; the film is strained by −0.7% and −4.9% in the plane and +4.7% along its normal", "values": {"work_of_separation_J_per_m2": 1.0, "shortest_distance_across_A": 2.46, "contact_potential_eV": -0.08}, "standard_errors": {"contact_potential_eV": 0.25}, "definitions": {"work_of_separation_J_per_m2": "The energy to part the interface into two relaxed slabs, with the film still strained.", "shortest_distance_across_A": "The shortest distance between an atom of the substrate and one of the film.", "contact_potential_eV": "The film's work function less the substrate's, on the bare faces that join.", "standard_errors": "Rough allowances for tied endings, a field in a slab, charge in r²SCAN's bands or a semimetal's gap on the k-mesh. They aren't statistical, and leave out the method's own error."}, "search": ["the learned potential PET-MAD, with D3's dispersion, relaxed 32 placings, and has a work of separation of 1.09 J/m² for this one", "CuAu ends, before relaxing and in one cell of its face, in CuAu, CuAu at 2.2 Å", "PtSe₂ ends, before relaxing and in one cell of its face, in Se, Pt at 1.3 Å, Se at 2.6 Å", "CuAu's (101) is (111) on the fcc-like axes that are often used for it"], "other_endings": [], "bonding": "shortest distance across 2.46 Å (Se–Cu, the film's atom first); contacts within 1.17 times their covalent radii and 0.7 Å of both atoms' shortest: Se–Cu 6.6 per nm² at 2.46–2.69 Å, Se–Au 3.3 per nm² at 2.65–2.74 Å", "structure": {"cell_A": [[2.898, 8.976, 0.0], [-8.694, 4.488, 0.0], [0.0, 0.0, 40.96]], "symbols": "Cu Au Cu Au Cu Au Cu Au Cu Au Cu Au Cu Au Cu Au Cu Au Cu Au Cu Au Cu Au Cu Au Cu Au Cu Au Cu Au Cu Au Cu Au Cu Au Cu Au Cu Au Cu Au Cu Au Cu Au Cu Au Cu Au Cu Au Cu Au Cu Au Cu Au Cu Au Cu Au Cu Au Cu Au Cu Au Cu Au Cu Au Cu Au Cu Au Cu Au Cu Au Cu Au Se Pt Se Se Pt Se Se Pt Se Se Pt Se Se Pt Se Se Pt Se Se Pt Se Se Pt Se Se Pt Se Se Pt Se Se Pt Se Se Pt Se Se Pt Se Se Pt Se Se Pt Se Se Pt Se Se Pt Se Se Pt Se Se Pt Se Se Pt Se Se Pt Se Se Pt Se Se Pt Se Se Pt Se", "substrate_atoms": 84, "positions_from_the_learned_potential_A": [[-5.8, 8.42, 6.91], [-4.35, 6.15, 6.82], [-5.8, 5.9, 9.04], [-4.35, 8.14, 9.1], [-5.8, 7.85, 11.28], [-4.35, 5.61, 11.28], [-5.8, 5.26, 13.5], [-4.35, 7.5, 13.45], [-5.81, 7.11, 15.61], [-4.32, 4.87, 15.69], [-5.78, 4.72, 17.9], [-4.36, 6.96, 17.75], [-5.8, 12.91, 6.91], [-4.35, 10.64, 6.82], [-5.8, 10.39, 9.04], [-4.35, 12.63, 9.1], [-5.8, 12.34, 11.28], [-4.35, 10.09, 11.28], [-5.82, 9.75, 13.48], [-4.34, 11.99, 13.46], [-5.81, 11.6, 15.63], [-4.34, 9.38, 15.65], [-5.75, 9.21, 17.92], [-4.32, 11.48, 17.8], [-2.9, 8.42, 6.91], [-1.45, 6.15, 6.82], [-2.9, 5.9, 9.04], [-1.45, 8.14, 9.1], [-2.9, 7.85, 11.28], [-1.45, 5.61, 11.28], [-2.87, 5.27, 13.5], [-1.44, 7.53, 13.45], [-2.89, 7.12, 15.6], [-1.43, 4.86, 15.76], [-2.89, 4.77, 17.99], [-1.47, 7.0, 17.77], [-5.8, 3.94, 6.91], [-1.45, 10.64, 6.82], [-2.9, 10.39, 9.04], [-4.35, 3.65, 9.1], [-5.8, 3.36, 11.28], [-1.45, 10.09, 11.28], [-2.88, 9.75, 13.49], [-4.33, 3.02, 13.47], [-2.88, 11.62, 15.64], [-1.46, 9.38, 15.74], [-2.97, 9.2, 17.95], [-4.32, 2.5, 17.85], [-0.0, 3.94, 6.91], [-7.25, 6.15, 6.82], [-0.0, 1.41, 9.04], [-7.24, 8.14, 9.1], [-0.0, 3.36, 11.28], [-7.24, 5.61, 11.28], [-0.02, 0.77, 13.52], [-7.26, 7.5, 13.46], [-0.01, 2.62, 15.68], [-7.26, 4.87, 15.71], [0.02, 0.2, 18.0], [-7.24, 6.95, 17.83], [-0.0, 8.42, 6.91], [1.45, 6.15, 6.82], [-0.0, 5.9, 9.04], [1.45, 8.14, 9.1], [-0.0, 7.85, 11.28], [1.45, 5.61, 11.28], [-0.01, 5.27, 13.51], [1.45, 7.52, 13.47], [-0.0, 7.11, 15.62], [1.46, 4.86, 15.71], [0.05, 4.74, 17.98], [1.44, 6.99, 17.79], [-2.9, 3.94, 6.91], [-1.45, 1.67, 6.82], [-0.0, 10.39, 9.04], [-1.45, 3.65, 9.1], [-2.9, 3.36, 11.28], [-1.45, 1.12, 11.28], [0.01, 9.76, 13.53], [-1.45, 3.02, 13.48], [-2.88, 2.63, 15.69], [1.44, 9.37, 15.78], [-0.05, 9.2, 18.01], [-1.44, 2.49, 17.9], [-8.14, 5.43, 34.14], [0.77, 3.02, 32.77], [-6.26, 6.23, 31.42], [-8.26, 5.54, 28.62], [0.65, 3.12, 27.25], [-6.38, 6.32, 25.89], [0.3, 1.15, 23.18], [0.54, 3.22, 21.79], [-6.53, 6.41, 20.39], [-4.51, 4.87, 34.14], [-4.3, 6.95, 32.77], [-2.64, 5.66, 31.42], [-4.64, 4.97, 28.62], [-4.42, 7.05, 27.25], [-2.75, 5.76, 25.89], [-4.78, 5.11, 23.13], [-4.52, 7.14, 21.66], [-2.87, 5.76, 20.32], [1.28, 7.12, 34.14], [1.5, 9.19, 32.77], [-5.53, 12.4, 31.42], [1.16, 7.22, 28.62], [1.37, 9.29, 27.25], [-5.65, 12.49, 25.89], [1.05, 7.25, 23.06], [1.24, 9.39, 21.81], [-5.79, 12.69, 20.34], [-3.79, 11.04, 34.14], [-6.47, 4.15, 32.77], [-4.81, 2.86, 31.42], [-3.92, 11.14, 28.62], [-6.6, 4.24, 27.25], [-4.93, 2.95, 25.89], [-4.06, 11.21, 23.06], [-6.75, 4.36, 21.78], [-5.05, 3.1, 20.4], [-0.17, 10.48, 34.14], [-2.85, 3.58, 32.77], [-1.19, 2.3, 31.42], [-0.29, 10.58, 28.62], [-2.97, 3.68, 27.25], [-1.3, 2.39, 25.89], [-0.46, 10.65, 23.17], [-3.11, 3.78, 21.83], [-1.45, 2.49, 20.5], [-5.96, 8.24, 34.14], [-5.75, 10.32, 32.77], [-4.08, 9.03, 31.42], [-6.09, 8.34, 28.62], [-5.87, 10.42, 27.25], [-4.2, 9.12, 25.89], [-6.13, 8.46, 23.04], [-5.97, 10.51, 21.63], [-4.3, 9.2, 20.19], [-2.34, 7.68, 34.14], [-2.12, 9.76, 32.77], [-0.46, 8.47, 31.42], [-2.47, 7.78, 28.62], [-2.25, 9.85, 27.25], [-0.58, 8.56, 25.89], [-2.56, 7.85, 23.03], [-2.37, 9.95, 21.7], [-0.66, 8.7, 20.33], [-0.89, 4.31, 34.14], [-0.68, 6.39, 32.77], [0.99, 5.1, 31.42], [-1.02, 4.41, 28.62], [-0.8, 6.49, 27.25], [0.87, 5.2, 25.89], [-1.12, 4.54, 23.13], [-0.9, 6.56, 21.67], [0.72, 5.23, 20.29]], "relaxed_positions_A": [[-5.8, 8.42, 6.91], [-4.35, 6.15, 6.82], [-5.8, 5.9, 9.04], [-4.35, 8.14, 9.1], [-5.8, 7.85, 11.28], [-4.35, 5.61, 11.28], [-5.8, 5.25, 13.52], [-4.36, 7.5, 13.45], [-5.82, 7.05, 15.59], [-4.33, 4.82, 15.71], [-5.77, 4.73, 17.91], [-4.35, 6.98, 17.73], [-5.8, 12.91, 6.91], [-4.35, 10.64, 6.82], [-5.8, 10.39, 9.04], [-4.35, 12.63, 9.1], [-5.8, 12.34, 11.28], [-4.35, 10.09, 11.28], [-5.82, 9.74, 13.5], [-4.35, 11.98, 13.46], [-5.82, 11.54, 15.6], [-4.36, 9.32, 15.69], [-5.78, 9.22, 17.97], [-4.35, 11.49, 17.77], [-2.9, 8.42, 6.91], [-1.45, 6.15, 6.82], [-2.9, 5.9, 9.04], [-1.45, 8.14, 9.1], [-2.9, 7.85, 11.28], [-1.45, 5.61, 11.28], [-2.87, 5.26, 13.52], [-1.44, 7.52, 13.45], [-2.88, 7.06, 15.57], [-1.44, 4.81, 15.78], [-2.89, 4.78, 18.02], [-1.47, 7.02, 17.77], [-5.8, 3.94, 6.91], [-1.45, 10.64, 6.82], [-2.9, 10.39, 9.04], [-4.35, 3.65, 9.1], [-5.8, 3.36, 11.28], [-1.45, 10.09, 11.28], [-2.89, 9.75, 13.51], [-4.33, 3.01, 13.47], [-2.88, 11.56, 15.62], [-1.46, 9.33, 15.76], [-2.97, 9.22, 17.98], [-4.34, 2.51, 17.84], [-0.0, 3.94, 6.91], [-7.25, 6.15, 6.82], [-0.0, 1.41, 9.04], [-7.24, 8.14, 9.1], [0.0, 3.36, 11.28], [-7.24, 5.61, 11.28], [-0.02, 0.76, 13.54], [-7.27, 7.49, 13.47], [-0.01, 2.56, 15.67], [-7.27, 4.82, 15.73], [0.01, 0.22, 18.03], [-7.23, 6.96, 17.83], [-0.0, 8.42, 6.91], [1.45, 6.15, 6.82], [-0.0, 5.9, 9.04], [1.45, 8.14, 9.1], [0.0, 7.85, 11.28], [1.45, 5.61, 11.28], [-0.01, 5.26, 13.53], [1.45, 7.51, 13.46], [-0.01, 7.05, 15.6], [1.45, 4.81, 15.74], [0.03, 4.75, 18.01], [1.43, 7.01, 17.78], [-2.9, 3.94, 6.91], [-1.45, 1.67, 6.82], [-0.0, 10.39, 9.04], [-1.45, 3.65, 9.1], [-2.9, 3.36, 11.28], [-1.45, 1.12, 11.28], [0.01, 9.75, 13.55], [-1.45, 3.01, 13.49], [-2.89, 2.58, 15.67], [1.43, 9.31, 15.8], [-0.06, 9.22, 18.04], [-1.44, 2.5, 17.89], [-8.14, 5.44, 34.25], [0.77, 3.03, 32.88], [-6.26, 6.23, 31.53], [-8.26, 5.54, 28.73], [0.65, 3.13, 27.36], [-6.38, 6.32, 25.99], [0.31, 1.14, 23.2], [0.53, 3.22, 21.83], [-6.54, 6.41, 20.42], [-4.51, 4.88, 34.25], [-4.3, 6.95, 32.88], [-2.64, 5.67, 31.53], [-4.64, 4.98, 28.73], [-4.42, 7.05, 27.36], [-2.75, 5.76, 25.99], [-4.77, 5.12, 23.15], [-4.53, 7.15, 21.69], [-2.88, 5.77, 20.36], [1.28, 7.12, 34.25], [1.5, 9.2, 32.88], [-5.53, 12.4, 31.53], [1.16, 7.22, 28.73], [1.37, 9.3, 27.36], [-5.65, 12.49, 25.99], [1.05, 7.26, 23.09], [1.24, 9.39, 21.84], [-5.79, 12.68, 20.37], [-3.79, 11.05, 34.25], [-6.47, 4.15, 32.88], [-4.81, 2.86, 31.53], [-3.92, 11.15, 28.73], [-6.59, 4.25, 27.36], [-4.93, 2.96, 25.99], [-4.06, 11.21, 23.08], [-6.74, 4.36, 21.81], [-5.03, 3.08, 20.44], [-0.17, 10.49, 34.25], [-2.85, 3.59, 32.88], [-1.19, 2.3, 31.53], [-0.29, 10.59, 28.73], [-2.97, 3.69, 27.36], [-1.3, 2.4, 25.99], [-0.46, 10.65, 23.19], [-3.11, 3.78, 21.86], [-1.44, 2.49, 20.54], [-5.96, 8.24, 34.25], [-5.75, 10.32, 32.88], [-4.08, 9.03, 31.53], [-6.09, 8.34, 28.73], [-5.87, 10.42, 27.36], [-4.2, 9.13, 25.99], [-6.14, 8.47, 23.06], [-5.98, 10.52, 21.67], [-4.31, 9.21, 20.22], [-2.34, 7.68, 34.25], [-2.12, 9.76, 32.88], [-0.46, 8.47, 31.53], [-2.47, 7.78, 28.73], [-2.25, 9.86, 27.36], [-0.58, 8.57, 25.99], [-2.58, 7.86, 23.05], [-2.37, 9.95, 21.73], [-0.66, 8.69, 20.37], [-0.89, 4.32, 34.25], [-0.67, 6.39, 32.88], [0.99, 5.11, 31.53], [-1.02, 4.42, 28.73], [-0.8, 6.49, 27.36], [0.87, 5.2, 25.99], [-1.12, 4.55, 23.16], [-0.91, 6.57, 21.71], [0.71, 5.24, 20.33]], "largest_force_eV_per_A": 0.016}, "notes_on_the_results": {"warnings": ["PtSe₂ has few states at its Fermi level, which its faces, strain or doping can therefore move, and it's calculated without spin–orbit coupling. On this k-mesh its slab shows a gap of 0.49 eV, within which that level is unsure, and the standard errors allow half of it.", "The calculated cell of CuAu differs in shape from its measured one by over 5%, so the fit and the strains may not be the real crystal's.", "The calculated cell of PtSe₂ differs in shape from its measured one by over 5%, so the fit and the strains may not be the real crystal's."]}, "run_times": ["structure search with the learned potential PET-MAD and D3 (156 atoms): 270 s on 16 vCPUs (AMD EPYC).", "r²SCAN+rVV10 relaxation of a slab in our DFT code, 3 runs (72 to 156 atoms): 67 to 502 s each on 16 vCPUs (AMD EPYC, Intel Xeon).", "r²SCAN+rVV10 single point of a slab in our DFT code (156 atoms): 1,204 s on 60 vCPUs (Intel Xeon).", "r²SCAN+rVV10 single point of a slab in our DFT code, 2 runs (72 to 84 atoms): 209 to 355 s each on 16 vCPUs (AMD EPYC)."]}